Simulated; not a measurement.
{"material": "amorphous Pb₅₀Te₅₀ oxide", "nominal_atomic_percent": {"O": 60.0, "Pb": 20.0, "Te": 20.0}, "how_its_cells_were_made": "The learned potential PET-MAD-S 1.6 cooled 6 melts of about 100 atoms (starting temperature 3300 to 3900 K) at 73 to 86 K/ps, with its pressure corrected to DFT's, to 45% of their starting temperature, and then to 300 K in a few ps. VASP, in r²SCAN+rVV10 without spin, then relaxed each glass's atoms and volume at 0 K. Springs kept the hot anions from pairing. So fast a quench leaves more disorder than a real glass has, and the composition may really crystallise or unmix.", "cell": "Number 2 of 6. One cell's values scatter about the glass's.", "atoms_in_the_cell": {"O": 60, "Pb": 20, "Te": 20}, "structure": {"method": "A learned potential's quench, last relaxed in r²SCAN+rVV10 by our DFT code.", "cubic_cell_side_angstrom": 12.172, "positions_angstrom": {"O": [[6.35, 5.36, 7.02], [12.07, 7.65, 11.66], [9.25, 1.5, 1.63], [8.8, 3.35, 10.36], [4.38, 11.61, 9.78], [3.89, 6.16, 1.05], [9.18, 8.21, 7.6], [12.04, 0.82, 9.09], [3.75, 6.46, 8.76], [7.83, 5.74, 11.68], [10.55, 5.25, 0.97], [4.24, 0.93, 0.51], [10.22, 2.83, 8.1], [9.78, 9.4, 4.99], [10.99, 10.99, 2.09], [5.6, 7.19, 3.36], [9.51, 8.0, 10.81], [3.88, 10.59, 5.47], [4.77, 10.1, 2.88], [7.81, 10.21, 11.54], [3.17, 6.04, 3.69], [7.84, 7.12, 5.56], [3.29, 10.48, 0.15], [3.47, 1.45, 5.51], [4.74, 2.24, 9.57], [5.65, 0.24, 4.0], [11.9, 1.21, 3.27], [10.31, 7.95, 1.8], [10.01, 3.81, 3.3], [3.62, 3.78, 7.87], [0.71, 1.67, 6.53], [0.91, 5.85, 9.51], [3.34, 4.33, 10.8], [2.64, 7.56, 11.31], [7.9, 11.36, 2.14], [7.12, 10.27, 6.14], [8.47, 6.26, 2.61], [8.28, 1.11, 4.33], [9.82, 10.38, 9.6], [7.31, 11.36, 8.95], [0.89, 6.68, 2.2], [8.62, 5.68, 8.27], [2.17, 3.97, 5.44], [6.36, 4.52, 1.76], [1.73, 6.4, 6.91], [1.46, 11.28, 7.42], [1.69, 2.13, 0.39], [11.39, 4.45, 5.59], [0.63, 10.88, 4.26], [11.38, 10.11, 11.76], [11.47, 2.97, 10.76], [5.68, 0.52, 7.02], [5.16, 8.27, 0.79], [2.0, 0.04, 10.99], [4.67, 9.05, 10.45], [1.26, 4.03, 2.87], [8.61, 3.98, 5.67], [11.71, 9.14, 6.98], [3.95, 2.97, 3.46], [6.15, 3.34, 11.59]], "Pb": [[1.49, 2.38, 10.31], [3.49, 1.13, 7.82], [0.19, 9.03, 1.43], [3.91, 5.5, 6.34], [11.32, 2.81, 1.6], [4.14, 3.72, 1.13], [0.57, 3.97, 7.3], [7.99, 12.15, 6.82], [6.92, 5.34, 4.03], [5.28, 10.42, 7.36], [9.87, 5.52, 10.39], [7.81, 3.62, 7.76], [5.64, 2.09, 5.25], [8.19, 7.82, 0.68], [9.65, 11.63, 0.28], [1.52, 9.59, 5.89], [5.94, 0.99, 10.87], [5.64, 10.58, 0.8], [1.17, 5.81, 11.93], [7.6, 9.23, 4.25]], "Te": [[7.68, 1.01, 2.58], [4.01, 11.51, 3.85], [1.98, 7.1, 8.65], [4.02, 7.48, 2.46], [10.12, 2.06, 9.81], [2.33, 2.47, 4.27], [11.19, 11.75, 3.8], [7.59, 4.06, 0.41], [10.4, 8.09, 6.17], [2.43, 0.39, 0.65], [4.49, 7.32, 11.38], [8.04, 9.78, 9.71], [12.08, 0.19, 7.33], [4.62, 4.17, 9.47], [1.29, 5.68, 3.76], [3.12, 10.4, 10.44], [7.43, 6.93, 7.41], [10.16, 3.13, 5.05], [11.18, 8.85, 10.39], [10.36, 6.18, 2.57]]}}, "density": {"method": "The volume that VASP's r²SCAN+rVV10 gave after the learned potential's quench.", "known_error": "It was 4% from the measured density (root mean square) in 45 oxide glasses and dense films.", "g_per_cm3": 7.05}, "thermal_conductivity": {"method": "Calculated by the harmonic theory of Allen and Feldman, in r²SCAN+rVV10 without spin, by our plane-wave PAW DFT code. That relaxed the cell's atoms again at its volume, to 0.003 eV/Å, and found its force constants by perturbation theory, at 500 eV and Γ. They were interpolated to 4×4×4 wavevectors, with the long-ranged forces of the Born charges. A mode's diffusivity sums its couplings to the others by the heat flux, and we gave that sum's delta function a Gaussian's standard deviation of 0.67 meV, which is four spacings of the lower half of the modes. The modes have Bose–Einstein statistics, and the structure is frozen at every temperature. Anharmonicity, the long free paths of sound waves, any electrons' heat and a film's interfaces are left out.", "known_error": "It usually reads low, and it failed its check on films. For about 55 bulk oxide glasses at room temperature, it gave a median 0.8 of the measured value, and 0.65 to 1.1 for eight in ten. About a quarter of those were measured as diffusivities, which we multiplied by our own heat capacities. For 19 oxide and nitride films the median was 0.8 too, but that range was 0.5 to 1.6, and it predicted the changes between one laboratory's films no better than assuming none. In–Zn and In–Ga–Zn oxides read 0.45 to 0.75, and no oxide of Hf or Zr could be checked. Other temperatures are nearly unchecked, and the cold values can be much lower still, as Si₃N₄'s was at 100 K.", "at_300_k_w_per_m_k": 0.345, "along_x_y_and_z_at_300_k_w_per_m_k": [0.327, 0.365, 0.342], "by_temperature_w_per_m_k": {"100 K": 0.226, "150 K": 0.273, "200 K": 0.305, "250 K": 0.328, "300 K": 0.345, "400 K": 0.366, "500 K": 0.378, "600 K": 0.385}}, "dielectric_response": {"method": "Perturbation theory in r²SCAN+rVV10 by our DFT code, on a shifted 2×2×2 mesh, with the ions' part from the harmonic modes at Γ. One soft mode can dominate that part in a cell.", "known_error": "These weren't themselves checked against measurements. In 356 oxide cells both constants were a median 2% above those of a method in VASP, whose static constant erred by about 25% against measured oxides. That one was 1.6 to 1.8 times too high for five of nine films with much La or Zr, and only 0.4 to 0.6 of the four highest measured constants, those of Nb₂O₅, SrTa₂O₆, LaLuO₃ and a bismuth borate.", "electronic_dielectric_constant": 4.68, "static_dielectric_constant": 23.5, "mean_born_charges_e": {"O": -2.23, "Pb": 3.18, "Te": 3.51}}, "run_times": ["r²SCAN+rVV10 relaxation, perturbation theory with a field and Allen–Feldman sums in our DFT code (100 atoms): 984 s on 16 vCPUs (AMD EPYC)."]}